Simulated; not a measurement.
{"formula": "MgIrGa", "space_group": "P-6m2", "property": "Mössbauer parameters", "of": {"nucleus": "193Ir"}, "method": {"name": "r²SCAN", "program": "dft", "known_error": "These runs use's own PAW data, which differ from the ground state's."}, "notes": ["Spin–orbit coupling is left out, which can move the gradients at and beside Ir. In our tests it moved some heavy elements' by next to nothing, and Bi's in Bi₂Se₃ by over half."], "structure": {"cell": {"a": 4.26, "c": 3.027}, "sites": [["Mg", "1a", 0, 0, 0], ["Ir", "1d", "1/3", "2/3", 0.5], ["Ga", "1f", "2/3", "1/3", 0.5]], "relaxed_in": "r²SCAN", "starting_structure": "a calculated one from the Alexandria database"}, "values": {"sites": {"Ir": {"isomer_shift_mm_per_s": 0.05, "quadrupole_splitting_mm_per_s": -1.52, "Vzz_1e21_V_per_m2": -9.83, "asymmetry": 0, "Vzz_axis": "along c"}}}, "ground_state": {"method": "r²SCAN", "program": "dft", "energy_above_hull_meV_per_atom": null, "magnetic_order": "none"}, "notes_on_the_results": {"notes": ["The parameters are for atoms at rest. Velocities are for the γ ray of 73 keV. The splitting has the sign of eQVzz, for the ground level's tabulated quadrupole moment Q of +751 mb (Stone, IAEA, INDC(NDS)-0833, 2021).", "By Löwdin's projections in the DFT code, Ir's d orbitals hold 8.37 electrons, and dxy + dx²−y² − (dxz + dyz)/2 − dz² is −0.04, with z along the axis of Vzz. These counts move charge from anions to cations, so they compare only between sites with like neighbours, and to about 0.03 electron. A positive imbalance makes Vzz more positive, but uneven p orbitals, which aren't counted, often outweigh it.", "The isomer shift is against Ir metal, from the density at the nucleus by a straight line that is fitted to the measured shifts of 7 sites. So few sites make the known error itself unsure, and five of them are complex ions, which we calculated in salts of our own choice.", "The remaining notes are on the crystal's structure and ground state.", "We don't give the energy above the hull, which is in doubt."]}, "run_times": {"this_property": ["r²SCAN single point with electric field gradients (3 atoms, 25,012 k-points): 2.0 min on 4 vCPUs (Intel Xeon).", "r²SCAN single point with electric field gradients on a coarser k-mesh as a check (3 atoms, 9,747 k-points): 17 s on 4 vCPUs (Intel Xeon).", "r²SCAN single point (3 atoms, 5,632 k-points): 22 s on 4 vCPUs (Intel Xeon).", "Together these used 11 vCPU-minutes."]}}